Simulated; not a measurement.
{"formula": "Cs2KLaBr6", "space_group": "P2_1/c", "property": "orbital make-up of the electronic states", "method": {"name": "r²SCAN+rVV10, with Löwdin's projections of the states", "program": "our DFT code", "known_error": "In our tests on 61 crystals, our DFT code and VASP agreed within 0.05 eV on a centre and 1 point on a share nine times in ten, but another choice of orbitals often changes a share by 10 to 60% of itself, and typically moves a centre by 0.1 eV, or by 0.3 for an early metal's d and 0.7 for a metal's p."}, "notes": ["Our DFT code projects the states on free atoms' orbitals, made orthogonal by Löwdin's method, and our own script averages over energy, so counts and shares are approximate.", "A shell's centre is the mean energy of the middle 80% of its filled states, over all its element's atoms, and its marks are the means around their 10% and 90% points. Its count includes its share of the bonds, so a formally empty shell has one too.", "Energies are from the valence-band top, and states are counted down to −12 eV, or −17 for Cs 5p, K 3p, La 5d and Br 4p. A shell may have gaps between its marks, so its centre is a mean and needn't be a level. Weight in a distant band can pull a mark far out, and the centre too.", "The shares of the highest filled and the lowest empty state are means over any states that are degenerate with them. Those within 0.3 eV can differ, since a flatter band nearby can outweigh that state.", "The rest of the states lies in shells that aren't named, such as most elements' outer s, or in no orbital, as between the atoms. Most metals' empty p shells aren't projected on, so their neighbours' counts and shares take in part of that weight.", "The empty d shell of Cs isn't projected on, so the other atoms' shares take in part of that weight.", "The d shell of La is wide enough to take in part of the neighbours' states, so its weight in the filled states can be too high.", "The f shell of La is empty in the free atom, so its count is mixed in from other states, and its weight in the filled states depends much on the projection.", "r²SCAN puts the empty f levels of La too low, so their share of the lowest empty states can be too high.", "These states are calculated without spin–orbit coupling, which would split Br 4p and Cs 5p.", "The remaining notes are on the crystal's structure and ground state.", "The gap of a halide in r²SCAN+rVV10 is typically 25 to 35% too narrow, by our tests."], "values": {"filled_shells": {"Cs 5p": {"electrons_per_atom": 6.0, "centre_eV": -6.18, "lower_mark_eV": -6.2, "upper_mark_eV": -6.1}, "K 3p": {"electrons_per_atom": 6.0, "centre_eV": -11.36, "lower_mark_eV": -11.6, "upper_mark_eV": -11.3}, "La 5d": {"electrons_per_atom": 1.6, "centre_eV": null, "lower_mark_eV": null, "upper_mark_eV": -0.8}, "La 4f": {"electrons_per_atom": 0.2, "centre_eV": -0.39, "lower_mark_eV": -0.7, "upper_mark_eV": -0.2}, "Br 4p": {"electrons_per_atom": 5.6, "centre_eV": -0.65, "lower_mark_eV": -1.4, "upper_mark_eV": -0.1}}, "shares_within_0.3_eV_of_the_valence_band_top_percent": {"Br 4p": 98, "La 4f": 1, "the rest": 1}, "shares_within_0.3_eV_of_the_conduction_band_bottom_percent": {"La 4f": 97, "Br 4p": 1, "the rest": 1}, "shares_of_the_highest_filled_state_percent": {"Br 4p": 98, "the rest": 1}, "shares_of_the_lowest_empty_state_percent": {"La 4f": 99, "the rest": 1}}, "structure": {"cell": {"a": 7.954, "b": 8.659, "c": 14.183, "beta": 123.42}, "sites": [["Cs", "4e", 0.2227, 0.0766, 0.7516], ["K", "2a", 0, 0, 0], ["La", "2d", 0.5, 0, 0.5], ["Br", "4e", 0.1531, 0.1803, 0.4589], ["Br", "4e", 0.2807, 0.7083, 0.4571], ["Br", "4e", 0.3433, 0.0177, 0.2592]], "relaxed_in": "r²SCAN+rVV10", "starting_structure": "a calculated one from the Alexandria database"}, "ground_state": {"method": "r²SCAN+rVV10", "program": "our DFT code", "energy_above_hull_meV_per_atom": 27, "magnetic_order": "none"}, "notes_on_the_results": {"notes": ["Part of La 5d lies far down, among the s bands, which pull its lower mark down to −12.6 eV, and can pull its centre too, which comes out at −2.31 eV, so neither is given as a value.", "The highest energy at which Cs 5p holds most of the states is −6.13 eV, and the next band begins 4.40 eV above that. The highest energy at which K 3p holds most of the states is −11.28 eV, and the next band begins 5.00 eV above that."]}, "run_times": {"this_property": ["Our DFT code, r²SCAN+rVV10 single point with density of states (20 atoms, 36 k-points, 245-point k-mesh for the density of states): 79 s on 16 vCPUs (Intel Xeon)."]}}